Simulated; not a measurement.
{"formula": "La3BiO4Br4", "space_group": "Pmm2", "property": "refractive index and optical absorption", "method": {"name": "r²SCAN with spin–orbit coupling, by independent particles, with the shift that would give HSE06's gap without the coupling, and without excitons, local fields or phonons", "program": "dft", "known_error": "In our tests it missed 15 measured gaps of compounds of Tl, Pb or Bi by 0.4 eV on average, mostly too low, and eight refractive indices were 4% too high."}, "notes": ["Each transition is smeared by 0.1 eV, which limits how well an onset is placed.", "r²SCAN misplaces the f levels of La, so the transitions from or to them are unreliable.", "The remaining notes are on the crystal's structure and ground state.", "Without spin–orbit coupling, a wide gap in r²SCAN+rVV10 of an oxide of Bi is typically within about 10% of the measured edge of absorption.", "With spin–orbit coupling a gap in r²SCAN+rVV10 is usually too narrow, so it needn't be nearer the real one than the gap without."], "caution": "The crystal's structure or ground state is in some doubt; see the notes after the results.", "values": {"refractive_index_at_long_wavelengths": 2.16, "electronic_permittivity": 4.67, "refractive_index_at_589_nm": 2.23, "refractive_index_at_589_nm_by_polarisation": {"along a": 2.26, "along b": 2.25, "along c": 2.17}, "birefringence_at_long_wavelengths": 0.082, "birefringence_at_589_nm": 0.09, "abbe_number": 24, "onset_of_direct_absorption_at_1_per_μm_eV": 4.02, "onset_above_band_gap_eV": 0.22, "onset_of_direct_absorption_at_10_per_μm_eV": 4.25, "direct_absorption_at_589_nm_per_μm": 0, "efficiency_of_an_ideal_solar_cell_0.5_μm_thick_by_direct_absorption_percent": 0.0}, "structure": {"cell": {"a": 4.09, "b": 8.16, "c": 7.609}, "sites": [["La", "1a", 0, 0, 0], ["La", "2h", 0.5, 0.2495, 0.3295], ["Bi", "1b", 0, 0.5, 0.0209], ["O", "1c", 0.5, 0, 0.1664], ["O", "1d", 0.5, 0.5, 0.1624], ["O", "2g", 0, 0.2585, 0.1654], ["Br", "1a", 0, 0, 0.5183], ["Br", "1b", 0, 0.5, 0.5207], ["Br", "2h", 0.5, 0.2431, 0.803]], "relaxed_in": "r²SCAN+rVV10", "starting_structure": "a calculated one, made by putting other elements into a structure from the Materials Project or the Crystallography Open Database and relaxing it with the learned potential PET-OMat"}, "ground_state": {"method": "r²SCAN+rVV10", "program": "dft", "energy_above_hull_meV_per_atom": 7, "magnetic_order": "none"}, "notes_on_the_results": {"notes": ["Every transition is moved up by 0.66 eV, which without the coupling would make the least direct gap 4.64 eV, as in HSE06. The coupling narrows r²SCAN's least direct gap by 0.66 eV, to 3.32 eV, which the shift makes 3.98 eV. It narrows r²SCAN's band gap by 0.71 eV, and the same change turns the 4.51 eV in HSE06 into 3.80 eV.", "The polarisations' onsets lie close together: their spread, from where one reaches 1 per μm to where all do, is 0.05 eV.", "Up to 11 eV, the mean ε₂, smoothed by 0.1 eV, has a peak of 6.6 at 7.1 eV.", "Without the coupling, by the same functional and shift, absorption would reach 1 per μm at 4.75 eV, which is 0.24 eV above its band gap of 4.51 eV; the spread between polarisations would be 0.17 eV; the index at 589 nm would be 2.20; the Abbe number would be 27.4; a film's efficiency would be 0.0%.", "The remaining notes are on the crystal's structure and ground state.", "The crystal's strongest bonds, judged by their lengths, formed layers before its relaxation, and now form a three-dimensional network."]}, "run_times": {"this_property": ["r²SCAN single point, 2 runs (12 atoms): 10 s (32 k-points) and 24 s (160 k-points) on 4 vCPUs (Intel Xeon).", "r²SCAN single point with band energies, 2 runs (12 atoms, 32 k-points): 11 s (bands at 8 k-points) and 23 s (bands at 68 k-points) on 4 vCPUs.", "HSE06 single point with band energies (12 atoms, 45 k-points, bands at 6 k-points): 22 s on 16 vCPUs (Intel Xeon).", "r²SCAN+SOC single point with band energies (12 atoms, 32 k-points, with a search for the band edges over many further k-points): 19 s on 16 vCPUs (AMD EPYC).", "r²SCAN+SOC single point with independent-particle optics (12 atoms, 54 k-points, 3,456-point k-mesh for the optics, 270 bands): 12 min on 16 vCPUs (AMD EPYC).", "r²SCAN single point with independent-particle optics (12 atoms, 54 k-points, 3,456-point k-mesh for the optics, 135 bands): 2.0 min on 16 vCPUs (AMD EPYC).", "r²SCAN single point with independent-particle optics (12 atoms, 72 k-points, 36-point k-mesh for the optics, 135 bands, k·p interpolation between the k-points): 2.5 min on 4 vCPUs (Intel Xeon).", "Together these used 4.0 vCPU-hours."]}}